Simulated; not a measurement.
{"formula": "ThRhSn", "space_group": "P-62m", "property": "optical response and colour of a metal", "method": {"name": "r²SCAN", "program": "dft", "known_error": "In our tests on 21 metals, its reflectance near 633 nm missed the measured one by 4 percentage points in the median, but by 19 to 28 in copper, TiN and AuAl₂, and in an earlier test by 38 in VN."}, "notes": ["The spectrum is that of independent particles, without local fields or spin–orbit coupling. The free electrons' damping isn't calculated, but taken as 0.1 eV. The transitions between bands are smeared by 0.1 eV, and their lifetimes, which would smooth peaks and dips, are left out.", "A reflectance is a flat surface's at normal incidence, and the colour is that of its mirror reflection in daylight. They and ε are means over polarisations. The film is free-standing and has that mean ε, and the sunlight is AM1.5G. The sphere is far smaller than the wavelength, and a value for a range is a mean over photon energy.", "The lowest plasmon is taken as the first energy at which ε₁ rises through zero with an ε₂ under 2, or under 5 if that zero is sharp. The strongest peak of energy loss can lie far higher. Over 8 eV ε₁ often grazes zero, so the plasmon can be many eV wide, and another zero could have counted. Its energy hasn't been tested against measurement."], "values": {"unscreened_plasma_energy_of_free_electrons_eV": 2.16, "least_unscreened_plasma_energy_over_polarisations_eV": 1.64, "polarisation_of_plasmon_and_onset": "along c", "lowest_plasmon_eV": 14.56, "interband_onset_eV": null, "reflectance_percent": {"450 nm": 50, "550 nm": 48, "633 nm": 54, "650 nm": 54}, "permittivity_at_633_nm": {"ε1": 6.6, "ε2": 25}, "interband_ε2": {"0.5 eV": 12, "0.75 eV": 14, "1 eV": 22, "1.25 eV": 26, "1.5 eV": 30, "2 eV": 24, "3 eV": 18, "5 eV": 13}, "colour_CIELAB": {"L*": 76, "a*": 3, "b*": 0, "C*": 3}, "sunlight_absorbed_by_an_opaque_piece_percent": 48, "daylight_through_a_10_nm_film_percent": 21, "width_of_hyperbolic_range_eV": 0.0, "absorption_of_a_small_sphere_in_water_um2_per_um3": {"400 to 700 nm": 11, "700 to 1350 nm": 3.0}, "mean_interband_ε2_from_800_to_2500_nm": 21}, "structure": {"cell": {"a": 7.548, "c": 4.117}, "sites": [["Th", "3f", 0.4134, 0, 0], ["Rh", "1a", 0, 0, 0], ["Rh", "2d", "1/3", "2/3", 0.5], ["Sn", "3g", 0.7507, 0, 0.5]], "relaxed_in": "r²SCAN", "starting_structure": "a calculated one from the Materials Project"}, "ground_state": {"method": "r²SCAN", "program": "dft", "energy_above_hull_meV_per_atom": 0, "magnetic_order": "none"}, "notes_on_the_results": {"notes": ["The free electrons' plasma energy is 2.16 eV (1.6 across c and 2.9 along c). The plasmon is given for light polarised along c, where the crystal conducts best. That polarisation's ε₁ first rises through zero at 0.49 eV, but with an ε₂ of 17 that is too damped to count as a plasmon. The lowest zero that is sharp, or has little loss, is the plasmon at 14.56 eV.", "Up to 8 eV, the mean ε₂ of the transitions between bands has a local peak of 30 at 1.5 eV. For light polarised along c, the ε₂ of the transitions between bands is already over 1 at 0.3 eV, the lowest energy that is looked at, so no onset is given. A clear window, in which it stays under 1 just above the plasmon, is looked for only where the plasmon lies under 5 eV.", "At 633 nm, depending on the polarisation, it reflects 56% across c and 50% along c, a contrast of 6 points.", "The absorption of a small sphere of it in water has no strong, clear peak between 0.5 and 5 eV, but rises to 41 μm² per μm³ by 5 eV. The sphere's plasmon needs ε₁ near −3.5 and a small ε₂.", "From 4.07 eV to 4.81 eV, ε₁ is negative for one polarisation and positive for another, and that is the widest of several such stretches. But to count as hyperbolic it has to be larger in size than ε₂ in both, and no such range is 0.05 eV wide. Within that stretch it comes nearest at 4.51 eV, where ε is −2.3 + 16i across c and 2.3 + 16i along c."]}, "run_times": {"this_property": ["r²SCAN single point with independent-particle optics (9 atoms, 396 k-points, 109 empty bands): 53 min on 4 vCPUs (AMD EPYC)."]}}